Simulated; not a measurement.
{"material": "amorphous Ta₅₄Zr₄₆ oxide", "nominal_atomic_percent": {"O": 69.42, "Ta": 16.51, "Zr": 14.07}, "how_its_cells_were_made": "The learned potential PET-MAD-S 1.6 cooled 6 melts of about 99 atoms (starting temperature 4000 to 4500 K) at 89 to 99 K/ps, with its pressure corrected to DFT's, to 45% of their starting temperature, and then to 300 K in a few ps. VASP, in r²SCAN+rVV10 without spin, then relaxed each glass's atoms and volume at 0 K. Springs kept the hot anions from pairing. So fast a quench leaves more disorder than a real glass has, and the composition may really crystallise or unmix.", "cells": 6, "density": {"method": "The volume that VASP's r²SCAN+rVV10 gave after the learned potential's quench.", "known_error": "It was 4% from the measured density (root mean square) in 45 oxide glasses and dense films.", "g_per_cm3": 6.99}, "thermal_conductivity": {"method": "Calculated by the harmonic theory of Allen and Feldman, in r²SCAN+rVV10 without spin, by our plane-wave PAW DFT code. That relaxed each cell's atoms again at its volume, to 0.003 eV/Å, and found its force constants by perturbation theory, at 500 eV and Γ. They were interpolated to 4×4×4 wavevectors, with the long-ranged forces of the Born charges. A mode's diffusivity sums its couplings to the others by the heat flux, and we gave that sum's delta function a Gaussian's standard deviation of 1.1 to 1.2 meV, which is four spacings of the lower half of the modes. The modes have Bose–Einstein statistics, and the structure is frozen at every temperature. Anharmonicity, the long free paths of sound waves, any electrons' heat and a film's interfaces are left out.", "known_error": "It usually reads low, and it failed its check on films. For about 55 bulk oxide glasses at room temperature, it gave a median 0.8 of the measured value, and 0.65 to 1.1 for eight in ten. About a quarter of those were measured as diffusivities, which we multiplied by our own heat capacities. For 19 oxide and nitride films the median was 0.8 too, but that range was 0.5 to 1.6, and it predicted the changes between one laboratory's films no better than assuming none. In–Zn and In–Ga–Zn oxides read 0.45 to 0.75, and no oxide of Hf or Zr could be checked. Other temperatures are nearly unchecked, and the cold values can be much lower still, as Si₃N₄'s was at 100 K.", "numerical_tests": "In tests on three to fourteen oxide cells each, other k-points, a higher cutoff or HSE06 moved the value at 300 K by under 2%. Twice the atoms moved Al₂O₃'s by 2%, and SiO₂'s by −1 ± 8%. VASP's force constants, with our own sum, agreed within 3% in two cells.", "at_300_k_w_per_m_k": 0.86, "its_standard_error_over_the_cells": 0.02, "by_cell_at_300_k_w_per_m_k": {"1": 0.826, "2": 0.897, "3": 0.926, "4": 0.868, "5": 0.857, "6": 0.787}, "thermal_diffusivity_at_300_k_mm2_per_s": 0.357, "by_temperature_w_per_m_k": {"100 K": 0.422, "150 K": 0.587, "200 K": 0.709, "250 K": 0.796, "300 K": 0.86, "400 K": 0.941, "500 K": 0.987, "600 K": 1.02}}, "minimum_thermal_conductivity": {"method": "Cahill and Pohl's formula, for comparison, with the speeds of sound from Voigt's averages of VASP's r²SCAN+rVV10 elastic constants. For those a learned potential proposed how the ions follow a strain.", "known_error": "For about 75 oxides and nitrides, the value at 300 K was a median 1.0 times the measured one, and 0.7 to 1.6 for eight in ten. Such cells' Young's moduli average about a fifth under the measured ones, so the speeds are probably a tenth low.", "longitudinal_and_transverse_speeds_km_per_s": [4.72, 2.54], "at_300_k_w_per_m_k": 0.9, "at_high_temperature_w_per_m_k": 1.0}, "thermodynamics": {"method": "Our harmonic sums over the same r²SCAN+rVV10 modes of our DFT code, at constant volume.", "known_error": "They weren't checked against measurements. They leave out anharmonicity, expansion, the glass transition and the configurational entropy.", "heat_capacity_j_per_g_k": {"100 K": 0.141, "150 K": 0.214, "200 K": 0.271, "250 K": 0.313, "300 K": 0.345, "400 K": 0.386, "500 K": 0.41, "600 K": 0.424}, "vibrational_entropy_at_300_k_j_per_k_and_mole_of_atoms": 19.4, "zero_point_energy_mev_per_atom": 70.6}, "vibrations": {"method": "Our sums over the same harmonic r²SCAN+rVV10 modes and Allen–Feldman diffusivities of our DFT code, with the cells pooled. A participation ratio is 1 where all atoms share a mode's energy equally.", "known_error": "They weren't checked against measurements. In four cells of various glasses, VASP's wavenumbers agreed within about 5 cm⁻¹ (root mean square). So small a cell describes the lowest band poorly, and overstates a localised mode's participation ratio.", "columns": ["per cent of the modes", "their mean diffusivity in mm²/s", "per cent of the conductivity at 300 K", "their mean participation ratio at Γ", "per cent of the infrared intensity at Γ, by the Born charges of every cell"], "by_wavenumber_per_cm": {"0 to 50": [1.8, 0.847, 5.7, 0.22, 0.1], "50 to 100": [7.0, 0.521, 13.6, 0.25, 0.7], "100 to 150": [8.5, 0.436, 13.5, 0.3, 1.4], "150 to 200": [9.1, 0.378, 12.2, 0.38, 3.0], "200 to 250": [9.0, 0.347, 10.7, 0.4, 5.7], "250 to 300": [8.3, 0.311, 8.5, 0.39, 10.0], "300 to 350": [7.3, 0.304, 6.9, 0.4, 11.0], "350 to 400": [7.0, 0.303, 6.2, 0.37, 11.5], "400 to 450": [7.1, 0.288, 5.5, 0.34, 8.7], "450 to 500": [6.2, 0.267, 4.1, 0.31, 7.9], "500 to 550": [5.1, 0.257, 3.0, 0.27, 8.7], "550 to 600": [4.6, 0.268, 2.6, 0.25, 7.6], "600 to 650": [4.4, 0.304, 2.5, 0.25, 7.7], "650 to 700": [3.6, 0.284, 1.7, 0.24, 6.1], "700 to 750": [2.5, 0.291, 1.1, 0.24, 3.7], "750 to 800": [2.1, 0.354, 1.0, 0.25, 1.5], "800 to 850": [2.3, 0.258, 0.7, 0.22, 1.7], "850 to 900": [2.3, 0.166, 0.4, 0.13, 1.5], "900 to 950": [1.2, 0.12, 0.1, 0.11, 0.8], "950 to 1000": [0.5, 0.053, 0.0, 0.06, 0.5]}}, "dielectric_response": {"method": "Perturbation theory in r²SCAN+rVV10 by our DFT code, on a shifted 2×2×2 mesh, with the ions' part from the harmonic modes at Γ. One soft mode can dominate that part in a cell, so these are medians over every cell.", "known_error": "These weren't themselves checked against measurements. In 356 oxide cells both constants were a median 2% above those of a method in VASP, whose static constant erred by about 25% against measured oxides. That one was 1.6 to 1.8 times too high for five of nine films with much La or Zr, and only 0.4 to 0.6 of the four highest measured constants, those of Nb₂O₅, SrTa₂O₆, LaLuO₃ and a bismuth borate.", "electronic_dielectric_constant": 4.62, "static_dielectric_constant": 21.8, "mean_born_charges_e": {"O": -2.54, "Ta": 6.08, "Zr": 5.42}}, "run_times": ["r²SCAN+rVV10 relaxation, perturbation theory with a field and Allen–Feldman sums in our DFT code, 6 runs (98 to 102 atoms): 486 to 593 s each on 16 vCPUs (AMD EPYC)."]}